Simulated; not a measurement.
{"material": "amorphous SiO₂/largely crystalline HfO₂ with an oxide layer of 50% Nb and 50% Ti", "family": "dipole layers between amorphous silica and largely crystalline hafnia", "design": {"dopant": "Nb", "codopant": "Ti", "share": 50}, "added_cations_1e14_per_cm2": {"Nb": 3.63, "Ti": 3.63}, "method": "Learned potentials made this structure. NEP89 quenched the two films, and PET-MAD relaxed them, and then, with every mass set to 25 u, melted the middle of the stack at 5000 K, held it at 3200 K for 4.5 ps, cooled it to 1400 K in 9 ps and then to 100 K, and relaxed it. r²SCAN at 500 eV (PAW, Γ point, dipole correction) then relaxed it for up to 12 steps, towards 0.12 eV/Å. Atoms tagged 0 stayed where the potentials put them, and those tagged 2 moved as one body. The undoped stacks' and crystalline oxides' values were calculated beforehand in the DFT code, with the same PAW files. A threshold shift is the vacuum step of a blank, which is the same stack with a layer of HfO₂, less this stack's.", "check_against_measurements": "This method missed its check: for six elements, differences between mean shifts were 0.32 V off, where 0.25 was allowed and predicting no change gives 0.44. That supports a large change's direction, and not its size. The other quantities are unchecked. No measured shift was compared for Nb. Measured with Ti alone, in other stacks: about +0.25 V for 1 nm of its oxide (Maeng et al., Applied Physics Letters 96, 082905, 2010).", "limits": "There is no silicon channel, gate metal or fixed charge, and the layer was put at the interface by hand. The potentials have no explicit long-range electrostatics. PET-MAD's energies favour large dipoles more than r²SCAN's do, so it probably exaggerates differences between layers. The slab's free faces can set its gap. The melt's height is fixed by an assumed volume for each oxide, which the added thickness mostly repeats.", "note": "This is one small glass. Its step scatters from glass to glass by 0.6 to 1.2 V, depending on the layer, so only the mean of many is a prediction. A state's shares are as the DFT code divides it among the atoms, and another division would give other shares.", "zero_of_the_shifts": "The blank only adds HfO₂ to HfO₂, which should shift nothing, yet its vacuum step lies 0.26 ± 0.05 V from that of the stack with no layer, for an unknown cause. So the zero of these shifts is unsure by about that much, and those from the blank were mostly more negative than the measured ones. This layer's mean shift is negative from the blank and positive from the stack with no layer, so the calculation doesn't show which way it moves a threshold.", "threshold_shift_of_all_cells_V": {"mean": -0.101, "standard_error": 0.06, "cells": 127, "mean_from_the_stack_with_no_layer": 0.162}, "r2SCAN": {"vacuum_step_hafnia_less_silica_eV": -0.607, "slab_gap_eV": 2.679, "highest_filled_state_shares": {"Si": 0.0, "O": 0.95, "Hf": 0.05, "Nb": 0.0, "Ti": 0.0}, "lowest_empty_state_shares": {"Si": 0.0, "O": 0.18, "Hf": 0.02, "Nb": 0.03, "Ti": 0.76}, "threshold_shift_V": -0.633, "largest_force_left_eV_per_angstrom": 0.08, "dopants": {"Nb": {"effective_coordination_number": 4.91, "oxygen_bond_angstrom": 1.932, "share_of_its_oxygens_on_Si": 0.16, "share_of_its_oxygens_on_Hf": 0.63}, "Ti": {"effective_coordination_number": 4.48, "oxygen_bond_angstrom": 1.877, "share_of_its_oxygens_on_Si": 0.29, "share_of_its_oxygens_on_Hf": 0.41}}, "Si_O_Si_bridges": 43, "oxygens_on_one_Si": 10, "O_O_bonds": 0}, "structure_from_the_learned_potentials": {"cell_angstrom": [10.5, 10.5, 29.0], "elements": "Si Si O O O O Si Si O Si Si Si O O Si O O O O O Si Si Si O Si Si O O Si Si O Si O O O O O Si Si O O O O O O O O O O O Si O Si O O O Si O O O Si O O O O O O O O Si Si O O O O O Hf Hf Hf O O O Hf O O O O O Hf O Hf O Hf O O O O Hf O O Hf O Hf Hf Hf O O Hf Hf O Hf O O O O O Hf O O O O O Hf Hf Hf O Hf O Hf O O O O O O Hf O O O O O Hf O Hf O O O O Nb Nb O O O O Nb O O O Ti O O O Nb Ti O O Ti O Ti O", "tags": "11101110100010000010101010011111000100001110011001001010010111100110010111211111121212222121212112221222111211222212111221212112221111222222112111111111111111111111111111", "positions_angstrom": [[3.532, 8.957, 15.016], [8.188, 0.98, 9.004], [2.077, 5.818, 9.446], [2.651, 1.291, 7.036], [3.613, 8.897, 13.425], [5.222, 9.991, 17.685], [3.92, 8.128, 12.046], [8.625, 1.405, 5.927], [3.742, 5.541, 16.87], [2.862, 2.906, 6.967], [1.826, 6.92, 8.32], [10.411, 3.842, 5.877], [7.583, 6.444, 12.196], [6.499, 3.457, 7.2], [7.624, 4.631, 7.244], [4.256, 3.054, 6.045], [7.015, 5.874, 6.42], [8.949, 10.359, 5.504], [5.49, 7.984, 11.758], [7.37, 8.236, 5.379], [0.175, 0.459, 10.901], [3.783, 0.12, 7.074], [2.578, 4.313, 9.751], [3.461, 9.398, 6.043], [7.084, 7.87, 11.582], [7.291, 8.768, 8.585], [8.755, 1.414, 7.57], [0.477, 4.361, 12.665], [0.166, 3.441, 11.359], [7.858, 3.857, 10.023], [10.453, 9.872, 12.091], [3.786, 5.181, 12.398], [2.096, 7.242, 5.174], [6.136, 8.044, 7.695], [7.091, 1.838, 5.441], [1.27, 3.508, 10.198], [9.135, 4.276, 6.79], [0.604, 6.722, 5.661], [6.324, 7.329, 6.231], [3.176, 3.6, 8.425], [1.22, 1.328, 15.489], [3.289, 9.001, 10.881], [7.566, 2.311, 9.658], [7.843, 4.937, 8.808], [9.776, 2.42, 5.295], [7.469, 8.016, 10.008], [1.569, 8.385, 8.978], [1.421, 3.504, 6.46], [3.222, 7.095, 7.496], [9.282, 3.976, 10.761], [3.409, 7.758, 6.018], [8.639, 8.682, 7.626], [6.838, 5.022, 12.46], [4.869, 7.239, 5.51], [3.232, 6.668, 12.11], [10.0, 7.893, 5.396], [8.78, 8.806, 5.977], [1.547, 0.24, 10.058], [7.026, 10.352, 8.833], [6.704, 4.241, 11.061], [2.66, 1.081, 16.116], [7.609, 4.081, 13.532], [5.313, 5.299, 12.874], [5.224, 0.85, 6.849], [3.758, 9.966, 8.535], [0.136, 1.87, 11.71], [3.593, 4.332, 11.025], [0.204, 5.249, 5.04], [0.657, 6.54, 7.278], [2.548, 9.544, 9.575], [5.748, 2.313, 6.328], [9.401, 0.403, 9.902], [2.527, 0.709, 17.655], [6.064, 2.555, 20.296], [7.876, 2.469, 23.954], [3.798, 0.089, 15.373], [0.0, 2.454, 16.63], [4.242, 3.901, 19.986], [4.234, 7.926, 19.946], [1.087, 9.568, 20.279], [5.55, 7.504, 18.436], [2.626, 5.973, 23.948], [9.016, 5.666, 17.197], [10.318, 2.472, 23.897], [7.638, 0.933, 19.035], [7.878, 5.967, 23.949], [2.62, 9.472, 23.952], [10.272, 7.724, 21.94], [9.023, 7.72, 23.527], [10.447, 1.161, 18.321], [6.436, 9.468, 22.427], [1.046, 2.343, 20.38], [9.024, 0.718, 23.529], [7.088, 6.755, 16.57], [7.549, 4.215, 22.138], [2.103, 8.855, 15.7], [5.387, 4.529, 15.462], [3.77, 0.72, 23.527], [5.022, 0.719, 21.942], [7.551, 0.716, 22.141], [2.376, 5.851, 18.318], [5.023, 7.718, 21.94], [3.77, 7.721, 23.524], [3.772, 4.221, 23.529], [2.038, 0.714, 19.57], [3.682, 9.9, 19.922], [0.637, 6.622, 17.489], [1.186, 5.973, 22.421], [7.388, 7.717, 19.687], [10.283, 4.131, 17.771], [6.436, 5.967, 22.426], [7.55, 7.72, 22.139], [5.022, 4.219, 21.944], [10.274, 0.72, 21.941], [8.988, 6.719, 18.909], [10.319, 5.972, 23.894], [0.333, 7.873, 19.415], [5.673, 1.834, 17.752], [2.339, 4.001, 18.974], [2.3, 7.724, 22.133], [2.301, 0.723, 22.136], [2.422, 7.794, 18.955], [6.435, 2.466, 22.427], [7.228, 2.984, 18.648], [1.184, 9.473, 22.422], [9.067, 9.131, 20.008], [5.306, 0.632, 19.594], [10.314, 9.473, 23.896], [1.187, 2.472, 22.424], [2.625, 2.472, 23.953], [8.723, 3.62, 19.699], [10.371, 9.012, 17.669], [3.746, 5.915, 19.931], [3.686, 1.931, 19.86], [5.061, 9.468, 23.895], [9.023, 4.217, 23.524], [5.067, 2.468, 23.901], [5.069, 5.972, 23.9], [7.872, 9.469, 23.96], [2.301, 4.222, 22.138], [0.86, 5.942, 20.156], [0.145, 4.008, 19.831], [10.273, 4.218, 21.939], [0.38, 7.974, 15.871], [7.519, 4.327, 17.063], [9.609, 9.038, 14.77], [9.696, 6.156, 15.388], [9.731, 3.57, 15.06], [0.637, 5.034, 14.449], [8.037, 2.577, 14.667], [8.604, 1.838, 16.47], [7.759, 9.042, 12.461], [3.672, 2.384, 15.952], [1.604, 4.15, 15.824], [9.068, 10.316, 18.584], [6.544, 6.147, 20.404], [6.564, 10.032, 15.552], [1.353, 6.699, 14.432], [5.795, 5.416, 16.969], [3.039, 4.536, 13.714], [8.602, 1.179, 13.632], [4.658, 8.02, 15.678], [6.198, 8.635, 16.746], [5.456, 0.954, 16.208], [7.762, 9.005, 17.841], [6.188, 9.313, 20.301], [9.095, 9.888, 13.309], [6.276, 2.087, 15.03], [3.599, 4.192, 15.485], [5.529, 4.347, 18.51]]}, "structure_after_r2SCAN": {"cell_angstrom": [10.5, 10.5, 29.0], "elements": "Si Si O O O O Si Si O Si Si Si O O Si O O O O O Si Si Si O Si Si O O Si Si O Si O O O O O Si Si O O O O O O O O O O O Si O Si O O O Si O O O Si O O O O O O O O Si Si O O O O O Hf Hf Hf O O O Hf O O O O O Hf O Hf O Hf O O O O Hf O O Hf O Hf Hf Hf O O Hf Hf O Hf O O O O O Hf O O O O O Hf Hf Hf O Hf O Hf O O O O O O Hf O O O O O Hf O Hf O O O O Nb Nb O O O O Nb O O O Ti O O O Nb Ti O O Ti O Ti O", "tags": "11101110100010000010101010011111000100001110011001001010010111100110010111211111121212222121212112221222111211222212111221212112221111222222112111111111111111111111111111", "positions_angstrom": [[3.518, 8.921, 14.99], [8.18, 0.988, 9.005], [2.091, 5.83, 9.446], [2.651, 1.291, 7.036], [3.546, 8.894, 13.394], [5.184, 9.901, 17.632], [3.894, 8.118, 12.031], [8.625, 1.405, 5.927], [3.737, 5.494, 16.859], [2.862, 2.906, 6.967], [1.826, 6.92, 8.32], [10.411, 3.842, 5.877], [7.529, 6.429, 12.181], [6.499, 3.457, 7.2], [7.624, 4.631, 7.244], [4.256, 3.054, 6.045], [7.015, 5.874, 6.42], [8.949, 10.359, 5.504], [5.474, 8.011, 11.767], [7.37, 8.236, 5.379], [0.192, 0.473, 10.885], [3.783, 0.12, 7.074], [2.536, 4.305, 9.737], [3.461, 9.398, 6.043], [7.064, 7.867, 11.58], [7.291, 8.768, 8.585], [8.755, 1.414, 7.57], [0.498, 4.382, 12.603], [0.148, 3.445, 11.328], [7.82, 3.85, 10.018], [10.483, 9.864, 12.051], [3.738, 5.157, 12.393], [2.096, 7.242, 5.174], [6.136, 8.044, 7.695], [7.091, 1.838, 5.441], [1.177, 3.542, 10.094], [9.135, 4.276, 6.79], [0.604, 6.722, 5.661], [6.324, 7.329, 6.231], [3.176, 3.6, 8.425], [1.236, 1.331, 15.412], [3.266, 8.973, 10.851], [7.522, 2.312, 9.631], [7.843, 4.937, 8.808], [9.776, 2.42, 5.295], [7.452, 8.012, 10.005], [1.552, 8.392, 8.95], [1.421, 3.504, 6.46], [3.222, 7.095, 7.496], [9.219, 3.933, 10.798], [3.409, 7.758, 6.018], [8.639, 8.682, 7.626], [6.794, 5.002, 12.438], [4.869, 7.239, 5.51], [3.224, 6.651, 12.086], [10.0, 7.893, 5.396], [8.78, 8.806, 5.977], [1.553, 0.254, 10.023], [7.026, 10.352, 8.833], [6.642, 4.246, 11.023], [2.663, 1.07, 16.062], [7.585, 4.065, 13.491], [5.266, 5.249, 12.865], [5.224, 0.85, 6.849], [3.758, 9.966, 8.535], [0.196, 1.878, 11.696], [3.508, 4.283, 11.041], [0.204, 5.249, 5.04], [0.657, 6.54, 7.278], [2.536, 9.542, 9.558], [5.748, 2.313, 6.328], [9.399, 0.439, 9.904], [2.51, 0.698, 17.596], [6.007, 2.456, 20.253], [7.795, 2.359, 23.912], [3.793, 0.052, 15.336], [-0.006, 2.404, 16.6], [4.185, 3.793, 19.944], [4.184, 7.807, 19.89], [1.016, 9.481, 20.223], [5.518, 7.399, 18.366], [2.545, 5.864, 23.906], [9.003, 5.603, 17.133], [10.236, 2.362, 23.855], [7.608, 0.845, 18.992], [7.797, 5.858, 23.907], [2.538, 9.363, 23.91], [10.19, 7.615, 21.898], [8.941, 7.611, 23.485], [10.424, 1.079, 18.263], [6.354, 9.359, 22.385], [0.993, 2.236, 20.337], [8.942, 0.608, 23.487], [7.087, 6.69, 16.541], [7.468, 4.106, 22.096], [2.105, 8.803, 15.708], [5.387, 4.508, 15.445], [3.688, 0.61, 23.485], [4.94, 0.609, 21.9], [7.47, 0.607, 22.099], [2.303, 5.731, 18.271], [4.941, 7.608, 21.898], [3.688, 7.612, 23.482], [3.691, 4.111, 23.487], [1.99, 0.62, 19.515], [3.628, 9.788, 19.837], [0.59, 6.561, 17.448], [1.105, 5.864, 22.379], [7.346, 7.614, 19.646], [10.262, 4.068, 17.74], [6.355, 5.858, 22.384], [7.469, 7.61, 22.097], [4.94, 4.11, 21.902], [10.192, 0.61, 21.899], [8.943, 6.62, 18.864], [10.237, 5.863, 23.852], [0.294, 7.771, 19.373], [5.652, 1.751, 17.706], [2.299, 3.882, 18.92], [2.218, 7.614, 22.091], [2.22, 0.614, 22.094], [2.369, 7.683, 18.913], [6.354, 2.356, 22.385], [7.176, 2.9, 18.619], [1.102, 9.364, 22.38], [9.01, 9.029, 19.984], [5.254, 0.522, 19.55], [10.233, 9.364, 23.854], [1.105, 2.362, 22.382], [2.543, 2.363, 23.911], [8.685, 3.488, 19.658], [10.324, 8.936, 17.628], [3.681, 5.802, 19.87], [3.642, 1.821, 19.814], [4.979, 9.359, 23.853], [8.942, 4.108, 23.482], [4.985, 2.359, 23.859], [4.987, 5.863, 23.858], [7.79, 9.36, 23.918], [2.219, 4.112, 22.096], [0.808, 5.831, 20.107], [0.088, 3.898, 19.803], [10.191, 4.108, 21.897], [0.373, 7.935, 15.842], [7.505, 4.267, 17.059], [9.642, 9.051, 14.737], [9.71, 6.124, 15.335], [9.752, 3.548, 15.013], [0.676, 5.0, 14.415], [8.038, 2.554, 14.618], [8.609, 1.798, 16.39], [7.785, 9.022, 12.44], [3.691, 2.357, 15.906], [1.617, 4.159, 15.841], [9.049, 10.23, 18.574], [6.471, 6.058, 20.355], [6.575, 9.988, 15.526], [1.379, 6.667, 14.421], [5.778, 5.376, 16.98], [2.984, 4.528, 13.712], [8.601, 1.166, 13.556], [4.669, 7.976, 15.594], [6.187, 8.57, 16.71], [5.472, 0.89, 16.154], [7.735, 8.938, 17.804], [6.121, 9.199, 20.254], [9.126, 9.883, 13.269], [6.286, 2.058, 14.989], [3.605, 4.168, 15.472], [5.49, 4.256, 18.479]]}, "run_times": ["melt and quench of 2 cells with the learned potential PET-MAD, 64 runs (170 atoms): 3,146 to 6,176 s each on 4 vCPUs (AMD EPYC, Intel Xeon).", "r²SCAN relaxation, 128 runs (170 atoms): 121 to 944 s each on 16 vCPUs (AMD EPYC, Intel Xeon).", "HSE06 single point, 4 runs (170 atoms): 525 to 1,645 s each on 16 vCPUs (AMD EPYC, Intel Xeon)."]}